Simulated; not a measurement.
{"formula": "InB5O8(OH)2", "space_group": "C2", "property": "infrared spectrum", "method": {"name": "r²SCAN, from the harmonic vibrations at Γ and the Born charges", "program": "dft", "known_error": "In our tests of r²SCAN on 200 measured infrared and Raman lines of 41 crystals, half of the frequencies were within 1.6% and nine in ten within 7%, soft ones worst, but no intensity was compared with a measurement."}, "notes": ["By symmetry, the optical modes are 25A + 26B, seen in both Raman and infrared spectra.", "Only a few kinds of bond are examined in naming a mode's motion, so it may also stretch others.", "The lines are at their harmonic, transverse frequencies. Stability away from Γ wasn't calculated. Intensities are areas, averaged over directions and for a mole of the formula as it's written. A relative one has the largest as 100. Brackets give the direction of the field that is absorbed. Only the main shares of the kinetic energy are given.", "The remaining notes are on the crystal's structure and ground state.", "The gap in r²SCAN is typically 20 to 30% too narrow, by our tests."], "caution": "Some of these results are doubtful; see the notes after them.", "structure": {"cell": {"a": 4.377, "b": 7.856, "c": 8.594, "beta": 104}, "sites": [["In", "2a", 0, 0.0009, 0], ["H", "4c", 0.2197, 0.4819, 0.4248], ["B", "2b", 0, 0.7451, 0.5], ["B", "4c", 0.0966, 0.6725, 0.2246], ["B", "4c", 0.1129, 0.343, 0.22], ["O", "4c", 0.1403, 0.646, 0.3953], ["O", "4c", 0.1831, 0.5116, 0.1558], ["O", "4c", 0.2289, 0.3207, 0.819], ["O", "4c", 0.2395, 0.7075, 0.8501], ["O", "4c", 0.2466, 0.8525, 0.6037]], "relaxed_in": "r²SCAN", "starting_structure": "a calculated one from the Materials Cloud three-dimensional crystals database, as copied in the data set Massive Atomic Diversity"}, "values": {"infrared_active_lines": 51, "strongest_line_cm-1": 2085, "its_intensity_km_per_mol": 4345, "total_intensity_km_per_mol": 25478, "highest_polar_longitudinal_frequency_cm-1": 2245, "lines": [{"frequency_cm-1": 167, "symmetry": "A (∥ b)", "relative_intensity": 3, "raman_active": true, "kinetic_energy": "In 64%, O 28%"}, {"frequency_cm-1": 169, "symmetry": "B (⊥ b)", "relative_intensity": 0, "raman_active": true, "kinetic_energy": "O 65%, In 17%, B 16%"}, {"frequency_cm-1": 182, "symmetry": "B (⊥ b)", "relative_intensity": 2, "raman_active": true, "kinetic_energy": "O 46%, In 41%"}, {"frequency_cm-1": 193, "symmetry": "A (∥ b)", "relative_intensity": 0, "raman_active": true, "kinetic_energy": "O 76%, B 23%"}, {"frequency_cm-1": 209, "symmetry": "B (⊥ b)", "relative_intensity": 0, "raman_active": true, "kinetic_energy": "O 85%", "motion": "shifts OH groups"}, {"frequency_cm-1": 250, "symmetry": "B (⊥ b)", "relative_intensity": 5, "raman_active": true, "kinetic_energy": "In 53%, O 42%"}, {"frequency_cm-1": 264, "symmetry": "A (∥ b)", "relative_intensity": 2, "raman_active": true, "kinetic_energy": "O 93%"}, {"frequency_cm-1": 266, "symmetry": "B (⊥ b)", "relative_intensity": 2, "raman_active": true, "kinetic_energy": "O 86%"}, {"frequency_cm-1": 311, "symmetry": "A (∥ b)", "relative_intensity": 0, "raman_active": true, "kinetic_energy": "O 93%"}, {"frequency_cm-1": 330, "symmetry": "A (∥ b)", "relative_intensity": 0, "raman_active": true, "kinetic_energy": "O 87%"}, {"frequency_cm-1": 379, "symmetry": "B (⊥ b)", "relative_intensity": 1, "raman_active": true, "kinetic_energy": "O 83%"}, {"frequency_cm-1": 401, "symmetry": "A (∥ b)", "relative_intensity": 10, "raman_active": true, "kinetic_energy": "O 78%, B 17%"}, {"frequency_cm-1": 445, "symmetry": "B (⊥ b)", "relative_intensity": 0, "raman_active": true, "kinetic_energy": "O 91%"}, {"frequency_cm-1": 483, "symmetry": "A (∥ b)", "relative_intensity": 0, "raman_active": true, "kinetic_energy": "O 96%"}, {"frequency_cm-1": 487, "symmetry": "B (⊥ b)", "relative_intensity": 0, "raman_active": true, "kinetic_energy": "O 80%, B 16%"}, {"frequency_cm-1": 508, "symmetry": "A (∥ b)", "relative_intensity": 0, "raman_active": true, "kinetic_energy": "O 86%"}, {"frequency_cm-1": 512, "symmetry": "B (⊥ b)", "relative_intensity": 0, "raman_active": true, "kinetic_energy": "O 84%, B 15%"}, {"frequency_cm-1": 537, "symmetry": "A (∥ b)", "relative_intensity": 0, "raman_active": true, "kinetic_energy": "O 88%"}, {"frequency_cm-1": 593, "symmetry": "B (⊥ b)", "relative_intensity": 2, "raman_active": true, "kinetic_energy": "O 62%, B 38%"}, {"frequency_cm-1": 597, "symmetry": "A (∥ b)", "relative_intensity": 4, "raman_active": true, "kinetic_energy": "O 49%, B 46%"}, {"frequency_cm-1": 630, "symmetry": "B (⊥ b)", "relative_intensity": 7, "raman_active": true, "kinetic_energy": "O 67%, B 22%"}, {"frequency_cm-1": 692, "symmetry": "A (∥ b)", "relative_intensity": 17, "raman_active": true, "kinetic_energy": "O 74%, B 16%"}, {"frequency_cm-1": 701, "symmetry": "B (⊥ b)", "relative_intensity": 9, "raman_active": true, "kinetic_energy": "O 78%, B 20%"}, {"frequency_cm-1": 746, "symmetry": "A (∥ b)", "relative_intensity": 0, "raman_active": true, "kinetic_energy": "O 89%"}, {"frequency_cm-1": 753, "symmetry": "B (⊥ b)", "relative_intensity": 1, "raman_active": true, "kinetic_energy": "O 90%"}, {"frequency_cm-1": 766, "symmetry": "B (⊥ b)", "relative_intensity": 5, "raman_active": true, "kinetic_energy": "O 64%, B 33%"}, {"frequency_cm-1": 778, "symmetry": "A (∥ b)", "relative_intensity": 18, "raman_active": true, "kinetic_energy": "O 73%, B 21%"}, {"frequency_cm-1": 806, "symmetry": "A (∥ b)", "relative_intensity": 5, "raman_active": true, "kinetic_energy": "O 63%, B 33%", "motion": "stretches B–O"}, {"frequency_cm-1": 829, "symmetry": "B (⊥ b)", "relative_intensity": 9, "raman_active": true, "kinetic_energy": "B 55%, O 43%", "motion": "stretches B–O"}, {"frequency_cm-1": 864, "symmetry": "A (∥ b)", "relative_intensity": 75, "raman_active": true, "kinetic_energy": "B 50%, O 49%", "motion": "stretches B–O"}, {"frequency_cm-1": 866, "symmetry": "B (⊥ b)", "relative_intensity": 5, "raman_active": true, "kinetic_energy": "B 53%, O 46%", "motion": "stretches B–O"}, {"frequency_cm-1": 878, "symmetry": "B (⊥ b)", "relative_intensity": 40, "raman_active": true, "kinetic_energy": "B 60%, O 40%", "motion": "stretches B–O"}, {"frequency_cm-1": 879, "symmetry": "A (∥ b)", "relative_intensity": 1, "raman_active": true, "kinetic_energy": "B 68%, O 32%", "motion": "stretches B–O"}, {"frequency_cm-1": 908, "symmetry": "B (⊥ b)", "relative_intensity": 4, "raman_active": true, "kinetic_energy": "O 66%, B 33%", "motion": "stretches B–O"}, {"frequency_cm-1": 918, "symmetry": "A (∥ b)", "relative_intensity": 5, "raman_active": true, "kinetic_energy": "O 64%, B 35%", "motion": "stretches B–O"}, {"frequency_cm-1": 926, "symmetry": "B (⊥ b)", "relative_intensity": 28, "raman_active": true, "kinetic_energy": "B 58%, O 25%, H 17%", "motion": "stretches B–O"}, {"frequency_cm-1": 941, "symmetry": "A (∥ b)", "relative_intensity": 26, "raman_active": true, "kinetic_energy": "B 50%, O 40%", "motion": "stretches B–O"}, {"frequency_cm-1": 942, "symmetry": "A (∥ b)", "relative_intensity": 0, "raman_active": true, "kinetic_energy": "B 51%, O 48%", "motion": "stretches B–O"}, {"frequency_cm-1": 980, "symmetry": "B (⊥ b)", "relative_intensity": 18, "raman_active": true, "kinetic_energy": "O 51%, B 44%", "motion": "stretches B–O"}, {"frequency_cm-1": 985, "symmetry": "A (∥ b)", "relative_intensity": 0, "raman_active": true, "kinetic_energy": "B 53%, O 46%", "motion": "stretches B–O"}, {"frequency_cm-1": 1010, "symmetry": "B (⊥ b)", "relative_intensity": 38, "raman_active": true, "kinetic_energy": "B 63%, O 20%, H 17%", "motion": "stretches B–O"}, {"frequency_cm-1": 1043, "symmetry": "B (⊥ b)", "relative_intensity": 7, "raman_active": true, "kinetic_energy": "H 43%, B 40%, O 16%"}, {"frequency_cm-1": 1052, "symmetry": "B (⊥ b)", "relative_intensity": 39, "raman_active": true, "kinetic_energy": "B 58%, O 33%", "motion": "stretches B–O"}, {"frequency_cm-1": 1056, "symmetry": "A (∥ b)", "relative_intensity": 24, "raman_active": true, "kinetic_energy": "B 60%, O 35%", "motion": "stretches B–O"}, {"frequency_cm-1": 1110, "symmetry": "B (⊥ b)", "relative_intensity": 10, "raman_active": true, "kinetic_energy": "B 65%, O 19%, H 16%", "motion": "stretches B–O"}, {"frequency_cm-1": 1141, "symmetry": "A (∥ b)", "relative_intensity": 3, "raman_active": true, "kinetic_energy": "H 77%", "motion": "turns OH groups"}, {"frequency_cm-1": 1233, "symmetry": "A (∥ b)", "relative_intensity": 0, "raman_active": true, "kinetic_energy": "B 65%, O 33%", "motion": "stretches B–O"}, {"frequency_cm-1": 1475, "symmetry": "B (⊥ b)", "relative_intensity": 13, "raman_active": true, "kinetic_energy": "H 65%, B 21%", "motion": "turns OH groups"}, {"frequency_cm-1": 1478, "symmetry": "A (∥ b)", "relative_intensity": 34, "raman_active": true, "kinetic_energy": "H 75%", "motion": "turns OH groups"}, {"frequency_cm-1": 2077, "symmetry": "B (⊥ b)", "relative_intensity": 10, "raman_active": true, "kinetic_energy": "H 91%", "motion": "stretches O–H"}, {"frequency_cm-1": 2085, "symmetry": "A (∥ b)", "relative_intensity": 100, "raman_active": true, "kinetic_energy": "H 91%", "motion": "stretches O–H"}]}, "ground_state": {"method": "r²SCAN", "program": "dft", "energy_above_hull_meV_per_atom": 0, "magnetic_order": "none"}, "notes_on_the_results": {"notes": ["The Born charges, as means over directions and each element's atoms, are 3.41 for In, 0.96 for H, 2.53 for B and −1.80 for O. A line's dipole needn't follow from the mean Born charges, since their principal values run from 0.32 to 2.20 for H, from 2.24 to 3.36 for B and from −2.60 to −0.84 for O.", "A proton lies in a short hydrogen bond, which harmonic vibrations describe poorly."]}, "run_times": {"this_property": ["r²SCAN DFPT Γ-point phonons, permittivity and Born charges with their ground state (18 atoms, 75 k-points, further k-points of its own for the field's response): 39 s on 16 vCPUs (AMD EPYC)."]}}